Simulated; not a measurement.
{"formula": "GdCoSi2", "space_group": "Cmcm", "property": "surface energy and work function", "of": {"face": "(0 1 0)", "termination": "Si, with Gd at 1.06 Å beneath it as cut"}, "method": {"name": "r²SCAN on a slab", "program": "dft", "known_error": "In our r²SCAN tests on four faces of Fe and Ni, work functions were 0.25 to 1.0 eV too low, and Fe's mean surface energy matched measurement; other magnets' are untested."}, "notes": ["The slab was started in the crystal's magnetic order, and no other was tried at the face.", "The surface stress is rough: in our test on one face of a metal, it went from 0.8 to 1.9 N/m with the mesh and the thickness.", "The moments are sizes, for each element's outermost atoms, however deep those lie. Each is within a sphere whose radius is about 0.4 of its atom's shortest bond, so a change in that bond at the face changes the value by that alone.", "The cut breaks 24.8 Gd–Si (3.18 Å) and 12.4 Si–Si (2.43 Å) bonds per nm², for the two new faces together.", "The slab is bare and stoichiometric. A learned potential (PET-OMat, with Tb for Gd) chose its cut and starting positions, from which r²SCAN relaxed it. A reconstruction may have been missed, and no other thickness was tried.", "The remaining notes are on the crystal's structure and ground state.", "r²SCAN can choose the wrong magnetic order in a metal."], "structure": {"cell": {"a": 4.052, "b": 16.2, "c": 3.983}, "sites": [["Gd", "4c", 0, 0.1082, 0.25], ["Co", "4c", 0, 0.3201, 0.25], ["Si", "4c", 0, 0.457, 0.25], ["Si", "4c", 0, 0.75, 0.25]], "relaxed_in": "r²SCAN", "starting_structure": "a calculated one from the Open Quantum Materials Database", "slab": {"atoms": 64, "thickness_A": 16.2, "surface_cell": {"a": 7.97, "b": 8.1, "gamma": 89.9}}}, "values": {"surface_energy_J_per_m2": 1.71, "work_function_eV": 4.59, "tensile_surface_stress_averaged_over_directions_N_per_m": -2.3, "outer_atoms_move_out_from_slab_middle_A": {"Si": -0.29}, "moment_within_spheres_of_topmost_atoms_μB": {"Gd": 7.1}, "their_moment_within_spheres_in_the_crystal_μB": {"Gd": 7.08}}, "ground_state": {"method": "r²SCAN", "program": "dft", "energy_above_hull_meV_per_atom": 0, "magnetic_order": "antiferromagnetic"}, "notes_on_the_results": {"notes": ["Relaxing doubles the face's cell."]}, "run_times": {"this_property": ["The learned potential PET-OMat, first guess at the structure, which DFT may not use (16 atoms): 8 s on 4 vCPUs (AMD EPYC).", "The learned potential PET-OMat, screening and relaxations of candidate slabs, 5 runs: from 45 s (at most 96 atoms, 1 face) to 5.4 min (at most 96 atoms, 12 faces) on 16 vCPUs (AMD EPYC), summing to 9.3 min.", "r²SCAN relaxation in a fixed cell, 3 runs (25 k-points, spin-polarised, cell with vacuum): from 67 s (48 atoms, 5 steps) to 2.4 min (64 atoms, 5 steps) on 16 vCPUs (AMD EPYC), summing to 4.8 min.", "r²SCAN single point, 6 runs (spin-polarised): from 54 s (16 atoms, 833 k-points) to 12 min (64 atoms, 49 k-points, cell with vacuum) on 16 vCPUs, summing to 24 min.", "Together these used 10 vCPU-hours.", "These runs were for 3 cuts of its faces together."]}}